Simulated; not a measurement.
{"formula": "Ni3Cu", "space_group": "R-3m", "property": "optical response and colour of a metal", "method": {"name": "r²SCAN", "program": "dft", "known_error": "In our tests on 21 metals, its reflectance near 633 nm missed the measured one by 4 percentage points in the median, but by 19 to 28 in copper, TiN and AuAl₂, and in an earlier test by 38 in VN."}, "notes": ["The spectrum is that of independent particles, without local fields or spin–orbit coupling. The free electrons' damping isn't calculated, but taken as 0.1 eV. The transitions between bands are smeared by 0.1 eV, and their lifetimes, which would smooth peaks and dips, are left out.", "A reflectance is a flat surface's at normal incidence, and the colour is that of its mirror reflection in daylight. They and ε are means over polarisations. The film is free-standing and has that mean ε, and the sunlight is AM1.5G. The sphere is far smaller than the wavelength, and a value for a range is a mean over photon energy.", "r²SCAN puts the filled d bands of Cu too high, so any transitions from them begin too low, in a true metal by some tenths of an eV. These are the figures of the magnetic order that is given, and can change much with that order. The plasma energy and colour can be far off if the moments are false.", "The lowest plasmon is taken as the first energy at which ε₁ rises through zero with an ε₂ under 2, or under 5 if that zero is sharp. The strongest peak of energy loss can lie far higher.", "The remaining notes are on the crystal's structure and ground state.", "r²SCAN can give a metal moments that are too large, or that the real one lacks, and can choose the wrong order."], "caution": "The crystal's structure or ground state is in some doubt; see the notes after the results.", "values": {"unscreened_plasma_energy_of_free_electrons_eV": 6.81, "least_unscreened_plasma_energy_over_polarisations_eV": 6.4, "polarisation_of_plasmon_and_onset": "none, as they are those of the mean ε", "lowest_plasmon_eV": 4.98, "interband_onset_eV": null, "width_of_clear_window_above_plasmon_eV": 0.0, "reflectance_percent": {"450 nm": 65, "550 nm": 67, "633 nm": 69, "650 nm": 68}, "permittivity_at_633_nm": {"ε1": -13, "ε2": 22}, "interband_ε2": {"0.5 eV": 77, "0.75 eV": 34, "1 eV": 25, "1.25 eV": 27, "1.5 eV": 23, "2 eV": 21, "3 eV": 9.9, "5 eV": 3.8}, "plasmonic_quality_−ε1/ε2_at_633_nm": 0.6, "colour_CIELAB": {"L*": 86, "a*": 0, "b*": 2, "C*": 2}, "sunlight_absorbed_by_an_opaque_piece_percent": 27, "daylight_through_a_10_nm_film_percent": 21, "width_of_hyperbolic_range_eV": 0.0, "absorption_of_a_small_sphere_in_water_um2_per_um3": {"400 to 700 nm": 15, "700 to 1350 nm": 3.9}, "mean_interband_ε2_from_800_to_2500_nm": 32}, "structure": {"cell": {"a": 2.472, "c": 24.301}, "sites": [["Ni", "3a", 0, 0, 0], ["Ni", "6c", 0, 0, 0.2516], ["Cu", "3b", 0, 0, 0.5]], "relaxed_in": "r²SCAN", "starting_structure": "a calculated one from the Alexandria database"}, "ground_state": {"method": "r²SCAN", "program": "dft", "energy_above_hull_meV_per_atom": 26, "magnetic_order": "ferromagnetic", "kind_of_order_is_decided_in_this_method": false}, "notes_on_the_results": {"notes": ["The free electrons' plasma energy is 6.81 eV (7.0 across c and 6.4 along c). With the transitions between bands, the lowest plasmon lies at 4.98 eV, where the mean ε₁ rises through zero and ε₂, with the free electrons' part, is 3.8. With such a loss a zero counts only if its width is under a fifth of its energy, and this one's width is 0.89 eV. By axis, the lowest plasmons are: 4.99 eV across c and 4.96 eV along c.", "Up to 8 eV, the mean ε₂ of the transitions between bands has a local peak of 8.0 at 5.9 eV. It is already over 1 at 0.3 eV, the lowest energy that is looked at, so no onset is given. It is over 1 at the plasmon, so no clear window, in which it would stay under 1, opens there.", "At 633 nm, depending on the polarisation, it reflects 68% across c and 70% along c, a contrast of 2 points.", "Between 0.5 and 5 eV, a small sphere of it in water absorbs with its most prominent peak at 4.60 eV, where its cross-section for each volume is 106 μm² per μm³ and ε is −2.2 + 4.2i for the polarisation that absorbs most. The sphere's plasmon needs ε₁ near −3.5 and a small ε₂.", "The remaining notes are on the crystal's structure and ground state.", "The magnetic order is undecided, since the lowest states are too close to rank with confidence."]}, "run_times": {"this_property": ["r²SCAN single point with independent-particle optics (4 atoms, 5,400 k-points, 31 empty bands, spin-polarised): 2.9 min on 16 vCPUs (AMD EPYC)."]}}